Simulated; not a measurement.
{"formula": "HgNpS2", "space_group": "P-3m1", "property": "refractive index and optical absorption", "method": {"name": "r²SCAN+rVV10 by independent particles, moved to HSE06's gap, without excitons, local fields, phonons or spin–orbit coupling", "program": "dft", "known_error": "In our test on PbTe, whose gap spin–orbit coupling nearly closes, this method falsely made it a solar cell of 28% efficiency."}, "notes": ["Spin–orbit coupling, which is left out, splits a partly filled f shell, and may change the gap and this spectrum markedly.", "The onsets share the error of HSE06's gap. We have no test on such magnets, and in our tests on four magnetic dioxides of actinides HSE06 missed the measured gap by 0.3 eV on average.", "Coordinates of k are in the reciprocal axes of the conventional cell.", "The remaining notes are on the crystal's structure and ground state.", "A partly filled 5f shell has several states in r²SCAN, and a calculation can end in one that is up to 0.1 eV per atom above the lowest, with another gap and another ranking of the magnetic orders.", "The ground state's moments on neptunium are the spins alone, without the orbital moments that spin–orbit coupling brings. The real moments on neptunium, and their order, may be quite different, or they may vanish.", "r²SCAN puts the filled 5f levels of neptunium too high and the empty ones too low, so the real gap may be much wider than r²SCAN's.", "With spin–orbit coupling a gap in r²SCAN+rVV10 is usually too narrow, so it needn't be nearer the real one than the gap without.", "r²SCAN+rVV10 can choose the wrong magnetic order, or give one to a crystal that really has none."], "caution": "Some of these results are doubtful; see the notes after them.", "structure": {"cell": {"a": 4.083, "c": 7.833}, "sites": [["Hg", "1a", 0, 0, 0], ["Np", "1b", 0, 0, 0.5], ["S", "2d", "1/3", "2/3", 0.333]], "relaxed_in": "r²SCAN+rVV10", "starting_structure": "a calculated one from the Alexandria database"}, "values": {"refractive_index_at_long_wavelengths": 2.9, "electronic_permittivity": 8.4, "refractive_index_at_589_nm": 2.94, "refractive_index_at_589_nm_by_polarisation": {"across c": 3.29, "along c": 2.1}, "birefringence_at_long_wavelengths": 0.256, "birefringence_at_589_nm": 1.182, "abbe_number": null, "onset_of_direct_absorption_at_1_per_μm_eV": 1.31, "onset_above_band_gap_eV": 0.23, "onset_of_direct_absorption_at_10_per_μm_eV": 1.52, "direct_absorption_at_589_nm_per_μm": 11, "efficiency_of_an_ideal_solar_cell_0.5_μm_thick_by_direct_absorption_percent": 25.6}, "ground_state": {"method": "r²SCAN+rVV10", "program": "dft", "energy_above_hull_meV_per_atom": 178, "magnetic_order": "ferromagnetic"}, "notes_on_the_results": {"notes": ["Spin–orbit coupling takes much of r²SCAN+rVV10's gap, so this spectrum, which lacks it, may be far from the real one.", "Every transition is moved up by 0.75 eV, which makes the least direct gap 1.31 eV, as in HSE06. The band gap in HSE06 is 1.08 eV, and without phonons nothing is absorbed between the two.", "The transition across r²SCAN+rVV10's least direct gap, at a point near k = (0.27, 0.2, 0), is weak: its Kane energy 2|p|²/m is 0.18 eV, as a mean over polarisations (0.04 across c and 0.45 along c). No transition at that point up to 3.0 eV higher has a mean Kane energy of 1 eV.", "The polarisations' onsets lie close together: their spread, from where one reaches 1 per μm to where all do, is 0.01 eV.", "Up to 8 eV, the mean ε₂, smoothed by 0.1 eV, has peaks of 6.2 at 1.6 eV, 5.3 at 2.8 eV, 6.5 at 4.0 eV and 8.1 at 5.5 eV.", "Light of 589 nm lies above the direct gap, so the index there is the real part of a complex one, which we haven't tested and which can change fast with the wavelength. The mean index rises by 0.4738 from 656 to 486 nm, for an Abbe number of 4.1, which doesn't count, since the crystal absorbs at or near those wavelengths.", "Sunlight (AM1.5G) offers 44.6 mA/cm² above the band gap of 1.08 eV, of which a film 500 nm thick on a mirror, with no reflection at its front, absorbs 35.6 by direct transitions. With only the radiative loss of a perfect absorber with that gap, a film's efficiency would be 25.6%. That is as uncertain as the absorption near the edge.", "The shift exceeds the gap that it corrects, so the strength of the absorption near the edge is uncertain. Where that absorption is strong, the index is uncertain too, even at long wavelengths. In a magnet one shift for all transitions is crude, and those within an ion's own shell, which colour many such crystals, are missing. With Np, spin–orbit coupling could lower the edge by anything from almost nothing to about 1.2 eV, and no value from this spectrum is corrected for that. If p, d or f levels of Hg and Np form a band edge, spin–orbit coupling mixes them, which can brighten a weak or forbidden transition, though not one that parity forbids. r²SCAN+rVV10 misplaces the f levels of Np, so the transitions from or to them are unreliable.", "The remaining notes are on the crystal's structure and ground state.", "The crystal's relaxation began in space group C2/m with 4 atoms in the primitive cell, and ended within 0.03 Å of the higher symmetry of space group P-3m1.", "The crystal's strongest bonds, judged by their lengths, formed layers before its relaxation, and now form a three-dimensional network."]}, "run_times": {"this_property": ["HSE06 single point with band energies, 2 runs (4 atoms, 75 k-points, bands at 7 k-points, spin-polarised): 66 s to 1.7 min each on 16 vCPUs (Intel Xeon).", "PBEsol+U single point, 2 runs (4 atoms, 36 k-points, spin-polarised): 6 to 34 s each on 4 vCPUs (Intel Xeon).", "PBEsol+U search for the lowest filling of the orbitals (4 atoms, 36 k-points, spin-polarised, light settings): 26 s on 4 vCPUs (Intel Xeon).", "r²SCAN+rVV10 single point with independent-particle optics, 2 runs (4 atoms, 450 k-points, spin-polarised): 86 s (1 k-point for the optics, 19 empty bands) and 6.2 min (33 empty bands, k·p interpolation between the k-points) on 4 vCPUs (Intel Xeon).", "Together these used 79 vCPU-minutes."]}}